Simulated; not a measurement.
{"what": "The passage of one Mn atom through monolayer h-BN with a single B vacancy, at 4% biaxial tension.", "series": ["Metals through monolayer h-BN with a single B vacancy, at 4% biaxial tension (the metal changes)", "Mn through monolayer h-BN with a single B vacancy, under biaxial tension (the strain changes)"], "method": "Plane-wave PAW DFT in our DFT code, with a smooth cutoff about 510 eV, Gaussian smearing of 0.01 eV, a dipole correction and a search for lower electronic states at each minimum and top. Structures, and every value that names no other method, are from r²SCAN+rVV10 on Γ alone, at its own lattice constant. The values of HSE06+rVV10, rev-vdW-DF2, RPBE are single points at those structures, and not their own minima or saddles. HSE06's rVV10 has our DFT code's own fitted damping. RPBE has no dispersion. VASP 6.6.1 repeated r²SCAN+rVV10's single points with its own PAW datasets, at 600 eV. The periodic cell is neutral, with one guest, and the sheet free-standing, with no substrate, metal film or field. Energies are static, with no zero-point or thermal terms, and with collinear spin and no spin–orbit coupling.", "search": "The learned potential PET-MAD-S 1.6 proposed the structures: it dropped the atom on up to ten spots of each face (or of one, where they're alike) and put it at 16 random places in the sheet, all within 2.3 Å of the defect's middle, and relaxed 1 way through, of which 1 had its minima relaxed in DFT. The minima and tops given here were then relaxed in r²SCAN+rVV10, with every atom free and the cell fixed, the tops by a climbing elastic band. The atom was also dropped into the widest channel in r²SCAN+rVV10 itself. The path is the lowest over all those hops, which may be joined through copies by symmetry. Hops that looked far lower than the highest weren't climbed. No path was tried on which the atom stays behind in place of one of the sheet's, so a lower route may exist.", "lab_check": "The barriers are unchecked, as we found no measured one for a metal's passage through a known opening. Against related measurements, mostly on supported sheets or bulk crystals, r²SCAN+rVV10 missed two of our marks. Taking a top under the free atom's energy plus 0.3 eV as passable, it gave 4 of 5 reported outcomes (3 of them inferred with DFT's help), but not the only one that was blocked, Au at bilayer silica. For K on graphene it gave a binding 46% (0.46 eV) stronger, and a height just over 7% lower, than those on graphite, against marks of 25% and 7%. It met our marks on 6 bond lengths in graphene's holes (1.2% off on average; 4 are EXAFS fits of N-doped carbon powders) and on adatoms' sites and magnetism (5 of 6 right, but not Co's site).", "known_errors": "The search can miss a lower path or minimum. A second one, with other random starts and twice the effort, moved 5 of 58 random cases' barriers by over 0.1 eV: one down by 0.4 eV (53%), and four up by 8 to 14%. Another learned potential led DFT to a barrier over 0.1 eV lower in 2 of 27 (by 4 to 5%), and to such a deeper minimum in 1 of 28 (by 7% of its binding). Cells about twice as large moved 10 barriers by 0.05 eV on average (1.5% of their mean, but 45% of the smallest), and their binding energies by up to 7%, though the cases that depend most on the k-mesh weren't among them. In 4 cases VASP, on the same structures, differed by up to 0.02 eV in the barrier (at most 8%) and up to 0.13 eV in the binding energy (29% of that one).", "definitions": "A minimum counts if the guest has pulled none of the sheet's atoms from its place and lies within 3.1 Å of the defect's axis, or else only where no other was found. A landing is the lowest such one that an atom dropped from that side relaxed into, which can lie within the sheet, or at which the proposed paths stopped at over 0.5 Å from the middle on that side, if the way from there has the same top. A barrier is the path's top over that landing, so it leaves out the energy to get away again afterwards. The binding energy is the free atom's and the empty sheet's, less that of the deepest minimum that counts, which needn't lie on the path. A height is over the sheet's middle plane, as that lies about the atom. The solid metal is Mn started in its antiferromagnetic γ form, which in r²SCAN+rVV10 slides to bcc.", "empty_sheet": {"cell": "N36B35", "unstrained_lattice_constant_A": 2.499, "faces_are_alike": true, "widest_straight_channel_radius_to_the_nuclei_A": 1.78, "buckling_A": 0.0, "cell_moment_muB": {"r²SCAN+rVV10": 1.0, "HSE06+rVV10": 1.0, "rev-vdW-DF2": 1.0, "RPBE": 1.0, "r²SCAN+rVV10 in VASP": 1.0}, "highest_filled_and_lowest_empty_level_from_the_upper_vacuum_eV": {"r²SCAN+rVV10": [-6.18, -4.76], "HSE06+rVV10": [-6.73, -4.4]}, "about": "This is the lowest form that was found from starts near the plain cut. One whose atoms have hopped to other sites could be lower.", "largest_move_as_the_opening_relaxed_A": 0.3}, "free_atom_moment_muB": {"r²SCAN+rVV10": 5.0, "HSE06+rVV10": 5.0, "rev-vdW-DF2": 5.0, "RPBE": 5.0, "r²SCAN+rVV10 in VASP": 5.0}, "outcome": "In r²SCAN+rVV10 the opening holds the atom 8.2 eV more tightly than the perfect sheet does, so getting away costs more than passing.", "energies": {"barrier_from_above_eV": {"r²SCAN+rVV10": 0.18, "HSE06+rVV10": 0.12, "rev-vdW-DF2": 0.24, "RPBE": 0.3, "r²SCAN+rVV10 in VASP": 0.18}, "binding_energy_eV": {"r²SCAN+rVV10": 8.39, "HSE06+rVV10": 8.0, "rev-vdW-DF2": 8.62, "RPBE": 7.78, "r²SCAN+rVV10 in VASP": 8.37}, "top_over_the_free_atom_eV": {"r²SCAN+rVV10": -8.2, "HSE06+rVV10": -7.88, "rev-vdW-DF2": -8.38, "RPBE": -7.49, "r²SCAN+rVV10 in VASP": -8.19}, "deepest_minimum_over_the_solid_metal_eV": {"r²SCAN+rVV10": -4.93}, "top_over_the_solid_metal_eV": {"r²SCAN+rVV10": -4.75}, "deepest_minimum_over_an_adatom_on_the_perfect_sheet_eV": {"r²SCAN+rVV10": -8.22, "HSE06+rVV10": -7.83, "rev-vdW-DF2": -8.46, "RPBE": -7.86}, "top_over_an_adatom_on_the_perfect_sheet_eV": {"r²SCAN+rVV10": -8.04, "HSE06+rVV10": -7.71, "rev-vdW-DF2": -8.22, "RPBE": -7.56}}, "agreement": {"barrier_from_above": "The 4 functionals span 0.18 eV (100% of r²SCAN+rVV10's value), and agree on the sign.", "binding_energy": "The 4 functionals span 0.84 eV (10% of r²SCAN+rVV10's value), and agree on the sign.", "top_over_the_free_atom": "The 4 functionals span 0.89 eV (11% of r²SCAN+rVV10's value), and agree on the sign."}, "landing_from_above": {"height_A": 0.66, "nearest_neighbours_A": {"N": [1.82, 1.84, 1.84]}, "guest_hirshfeld_moment_muB": 3.63, "guest_bader_charge_e": 1.46, "largest_move_of_a_sheet_atom_A": 0.17, "cell_moment_muB": {"r²SCAN+rVV10": 4.0, "HSE06+rVV10": 4.0, "rev-vdW-DF2": 4.0, "RPBE": 4.0, "r²SCAN+rVV10 in VASP": 4.0}, "highest_filled_and_lowest_empty_level_from_the_upper_vacuum_eV": {"r²SCAN+rVV10": [-4.6, -3.94], "HSE06+rVV10": [-5.68, -3.59]}}, "top_of_the_path": {"height_A": 0.0, "nearest_neighbours_A": {"N": [1.79, 1.79, 1.82]}, "guest_hirshfeld_moment_muB": 3.57, "guest_bader_charge_e": 1.51, "largest_move_of_a_sheet_atom_A": 0.12, "cell_moment_muB": {"r²SCAN+rVV10": 4.0, "HSE06+rVV10": 4.0, "rev-vdW-DF2": 4.0, "RPBE": 4.0, "r²SCAN+rVV10 in VASP": 4.0}, "highest_filled_and_lowest_empty_level_from_the_upper_vacuum_eV": {"r²SCAN+rVV10": [-5.17, -3.71], "HSE06+rVV10": [-6.29, -3.32]}, "energy_of_bending_the_sheet_alone_eV": 0.51}, "path": {"about": "From above to below, in r²SCAN+rVV10. Energies count from the landing from above, and the images' include the smearing's entropy.", "steps": [{"minimum_eV": 0.0, "height_A": 0.66, "nearest_neighbours_A": {"N": [1.82, 1.84, 1.84]}}, {"hop": "climbed", "top_eV": 0.18, "images_height_A": [0.66, 0.48, 0.0, -0.47, -0.66], "images_eV": [0.0, 0.05, 0.18, 0.05, 0.0], "images_cell_moment_muB": [4.0, 4.0, 4.0, 4.0, 4.0]}, {"minimum_eV": 0.0, "height_A": -0.66, "nearest_neighbours_A": {"N": [1.82, 1.84, 1.84]}}], "crosses_this_far_from_the_axis_A": 0.1}, "structures": {"about": "Cartesian positions in Å, from r²SCAN+rVV10, of the guest and of 24 of the sheet's atoms about its way.", "cell": [[15.596, 0.0, 0.0], [-7.798, 13.507, 0.0], [0.0, 0.0, 14.0]], "empty": ["N 1.55 -0.91 0.00", "B -1.35 2.31 0.00", "N -0.01 1.80 0.00", "N -1.32 3.81 0.00", "B 1.33 -2.32 0.00", "N 2.64 -3.05 0.00", "B 2.66 0.01 0.00", "N 3.95 -0.76 0.00", "B 1.34 2.30 0.00", "N 2.62 1.51 0.00", "B 0.00 4.53 0.00", "N 1.31 3.80 0.00", "B 3.93 -2.27 0.00", "B 3.91 2.26 0.00", "N -3.95 -0.76 0.00", "B -3.92 -2.26 0.00", "N -2.63 -3.04 0.00", "B -2.66 0.02 0.00", "N -1.54 -0.89 0.00", "B -3.92 2.26 0.00", "N -2.62 1.52 0.00", "B 0.00 -4.52 0.00", "B -1.32 -2.31 0.00", "N 0.00 -3.03 0.00"], "landing_from_above": ["Mn -0.03 0.02 0.73", "N 1.46 -0.84 0.12", "B -1.29 2.34 0.05", "N 0.05 1.76 0.15", "N -1.31 3.82 -0.01", "B 1.33 -2.31 0.04", "N 2.62 -3.04 0.00", "B 2.66 0.01 0.04", "N 3.94 -0.75 -0.01", "B 1.34 2.37 0.05", "N 2.62 1.53 0.03", "B 0.01 4.55 -0.02", "N 1.34 3.84 -0.02", "B 3.91 -2.26 -0.01", "B 3.92 2.27 0.00", "N -3.96 -0.78 -0.01", "B -3.94 -2.28 -0.02", "N -2.66 -3.08 -0.02", "B -2.67 -0.05 0.06", "N -1.51 -0.92 0.16", "B -3.89 2.25 0.02", "N -2.59 1.49 0.06", "B 0.00 -4.53 0.00", "B -1.38 -2.35 0.05", "N -0.01 -3.04 0.04"], "top_of_the_path": ["Mn -0.10 0.06 0.00", "N 1.47 -0.85 0.00", "B -1.29 2.37 0.00", "N 0.07 1.84 -0.01", "N -1.31 3.84 0.00", "B 1.33 -2.31 0.00", "N 2.63 -3.05 0.00", "B 2.67 0.00 0.00", "N 3.95 -0.75 0.00", "B 1.37 2.41 0.00", "N 2.63 1.54 0.00", "B 0.02 4.57 0.00", "N 1.35 3.87 0.00", "B 3.92 -2.26 0.00", "B 3.93 2.27 0.00", "N -3.98 -0.79 0.00", "B -3.95 -2.30 0.00", "N -2.68 -3.11 0.00", "B -2.70 -0.07 0.00", "N -1.56 -0.98 -0.01", "B -3.89 2.24 0.00", "N -2.58 1.49 0.00", "B 0.00 -4.53 0.00", "B -1.40 -2.39 0.00", "N -0.01 -3.05 0.00"]}, "run_times": ["relaxation with r²SCAN+rVV10 in our DFT code (2 atoms): 4 s on 8 vCPUs (AMD EPYC).", "starting structures, relaxed by the learned potential PET-MAD-S 1.6 (71 atoms): 55 s on 4 vCPUs (AMD EPYC).", "r²SCAN+rVV10 relaxations in our DFT code, with searches for lower electronic states, 17 runs (71 to 72 atoms): 123 to 321 s each on 16 vCPUs (AMD EPYC, Intel Xeon).", "a search for resting places and paths, by the learned potential PET-MAD-S 1.6 (72 atoms): 145 s on 8 vCPUs (AMD EPYC).", "r²SCAN+rVV10 climbing elastic band in our DFT code, with a search for lower electronic states at its top (72 atoms): 319 s on 16 vCPUs (Intel Xeon).", "single points in our DFT code, with searches for lower electronic states, by r²SCAN+rVV10, rev-vdW-DF2, RPBE, 4 runs (1 to 72 atoms): 64 to 193 s each on 16 vCPUs (AMD EPYC).", "HSE06+rVV10 single point in our DFT code, started from r²SCAN+rVV10's, with searches for lower electronic states, 2 runs (72 atoms): 21 to 37 s each on one H100.", "single points in our DFT code, with searches for lower electronic states, by r²SCAN+rVV10 (71 atoms): 195 s on 16 vCPUs (Intel Xeon).", "HSE06+rVV10 single point in our DFT code, started from r²SCAN+rVV10's, with searches for lower electronic states, 2 runs (1 to 71 atoms): 12 to 28 s each on one H200.", "r²SCAN+rVV10 relaxation of the solid metal in our DFT code (2 atoms): 24 s on 8 vCPUs (AMD EPYC)."]}